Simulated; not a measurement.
{"formula": "GaAlP2", "space_group": "P-4m2", "property": "point defect", "of": {"defect": "Ga on Al's site"}, "method": {"name": "r²SCAN supercell at one k-point, searched from several starting structures in PBEsol, corrected for its size, and set against HSE06's band edges", "program": "VASP 6.6.1, with our DFT code for the band edges and the permittivity, and pydefect 0.10.1 for the correction", "known_error": "This sort of defect wasn't checked systematically, but donors' levels deeper than 0.1 eV were 0.4 eV from measured ones on average, and anion vacancies' 0.6 eV; formation energies were 0.5 eV off for Schottky and Frenkel pairs, nearly all in halides, and a like calculation of neutral oxygen vacancies was 0.8 eV off."}, "notes": ["Charges from +2 to −2 were calculated, in a supercell of 48 atoms whose images lie 10.2 Å apart. There, at one mean-value k-point, away from Γ, VASP relaxed 13 defect structures with PBEsol, and then, with r²SCAN, the best at each charge that the defect held. A relaxation stops, often at its first step in the second functional, once it is predicted to gain under 4 meV more in the first or 8 meV in the second, and that gain is counted. One that runs out of steps may have up to 50 meV left. The size correction (after Kumagai and Oba) uses a static permittivity of 10.4 to 10.5 by axis.", "An electron that might trap itself beside it wasn't sought. Only the nearest neighbours are listed, so longer bonds may be left out.", "The remaining notes are on the crystal's structure and ground state.", "The gap in r²SCAN is typically 20 to 30% too narrow, by our tests."], "caution": "Some of these results are doubtful; see the notes after them.", "values": {"host_band_gap_eV": 2.29, "stable_charges": [0], "transition_levels": [], "formation_energy_with_fermi_level_at_valence_band_top_eV": {"0": 0.01}, "formation_energy_with_fermi_level_in_mid_gap_eV": 0.01, "growth_for_these_energies": {"favours_the_defect": "most", "chemical_potentials_from_elements_at_0_K_eV": {"Ga": 0.0, "Al": -0.44}, "in_equilibrium_with": ["solid GaP from the Materials Project"]}}, "structure": {"cell": {"a": 3.867, "c": 5.464}, "sites": [["Ga", "1a", 0, 0, 0], ["Al", "1c", 0.5, 0.5, 0.5], ["P", "2g", 0, 0.5, 0.2501]], "relaxed_in": "r²SCAN", "starting_structure": "a calculated one from the Materials Project"}, "ground_state": {"method": "r²SCAN", "program": "our DFT code", "energy_above_hull_meV_per_atom": 4, "magnetic_order": "none"}, "notes_on_the_results": {"notes": ["Aligned by the mean electrostatic potential, HSE06's valence-band top lies 0.29 eV below r²SCAN's, and its conduction-band bottom 0.11 eV above r²SCAN's, whose gap is 1.89 eV with the supercell's settings. Unless it is said below, a deep level stays put while those edges move, so its depth changes by that edge's shift.", "The defect is neutral at every Fermi level, with no level in the gap.", "At a charge of 0, it has 4 P at 2.37 Å, where Al had 4 P at 2.37 Å.", "These energies put the crystal 4 meV per atom above its competing phases of other formulas, which is within the functional's error, so it is taken as level with them, which narrows the chemical potentials' range or fixes them.", "With the Fermi level at the valence-band top, the formation energy is 1.53 eV at a charge of +2. By these runs that charge is never stable, and in a larger cell the defect may not keep it.", "Another form of this crystal is 1 meV per atom lower, so this one may be unstable to a distortion that this supercell can't hold."]}, "run_times": {"this_property": ["Our DFT code, r²SCAN single point (4 atoms, 108 k-points): 3 s on 4 vCPUs (AMD EPYC 9R45).", "Our DFT code, HSE06 single point with band energies (4 atoms, 108 k-points, bands at 1 k-point): 12 s on 16 vCPUs (Intel Xeon).", "Our DFT code, r²SCAN single point with band energies (4 atoms, 216 k-points, bands at 4 k-points): 5 s on 4 vCPUs (Intel Xeon 6975P-C).", "Our DFT code, r²SCAN DFPT Γ-point phonons, permittivity and Born charges with their ground state (4 atoms, 245 k-points, 700-point k-mesh for the density and further k-points of its own for the field's response): 22 s on 4 vCPUs (Intel Xeon 6975P-C).", "pydefect, finite-size charge corrections, 13 runs: 1 to 3 s each on 4 vCPUs (AMD EPYC), summing to 31 s.", "Its runs, timed or not, include those on the perfect crystal, and any on an element, but not those behind its hull of competing phases."]}}